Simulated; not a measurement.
{"formula": "Ge2TeSe", "space_group": "R-3m", "property": "Bader charges", "method": {"name": "r²SCAN, with Bader's analysis of the density", "program": "our DFT code", "known_error": "In our tests on over 100 crystals, our DFT code's and VASP's mean charges of an element differed by 0.01 e in the median, and by about 0.3 e at most, in perchlorates, where our DFT code's match a calculation with all the electrons."}, "notes": ["A Bader charge is not an oxidation state: in a salt it's usually smaller, and in an alloy it also counts how the atoms share the space.", "Our own script averages the atoms' charges, and gives any maximum of the density on a bond between two like atoms of a non-metal or metalloid to those atoms.", "The values leave out spin–orbit coupling.", "The remaining notes are on the crystal's structure and ground state.", "The ground state's two gaps alone don't show whether spin–orbit coupling has inverted the bands.", "With spin–orbit coupling a gap in r²SCAN is usually too narrow, unless the bands are inverted, so it needn't be nearer the real one than the gap without."], "caution": "The crystal's structure or ground state is in some doubt; see the notes after the results.", "structure": {"cell": {"a": 4.108, "c": 20.02}, "sites": [["Ge", "6c", 0, 0, 0.2447], ["Te", "3a", 0, 0, 0], ["Se", "3b", 0, 0, 0.5]], "relaxed_in": "r²SCAN", "starting_structure": "a calculated one from the Materials Project"}, "values": {"mean_charges_e": {"Ge": 0.58, "Te": -0.46, "Se": -0.7}, "mean_basin_volumes_Å3": {"Ge": 19.2, "Te": 32.2, "Se": 26.9}}, "ground_state": {"method": "r²SCAN", "program": "our DFT code", "energy_above_hull_meV_per_atom": 97, "magnetic_order": "none"}, "notes_on_the_results": {"notes": ["The remaining notes are on the crystal's structure and ground state.", "In r²SCAN, a gap as narrow as this crystal's is often half the real one, or less."]}, "run_times": {"this_property": ["Our DFT code, r²SCAN single point with Bader charges (4 atoms, 500 k-points): 6 s on 4 vCPUs (AMD EPYC)."]}}